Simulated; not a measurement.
{"formula": "HfZr2Ni2Pd2As4", "space_group": "Pm", "property": "relaxed structure and formation energy", "method": {"name": "r²SCAN", "program": "dft", "known_error": "On compounds other than oxides and halides in our tests, it missed measured formation enthalpies by 0.06 eV per atom and volumes by 1.6% on average. Its competing phases and elements may have used any of our builds. Put on one zero, their energies agreed within 0.13 meV per atom in nine of ten, but about one magnetic run in fifty ended in another state."}, "notes": ["A learned potential took the relaxation's first steps, and DFT finished it. No distortion of lower symmetry was looked for, except any that an order of spins or orbitals brings, so the crystal may be unstable against one.", "The values with spin–orbit coupling rest on a further run, with no atom moved. All the others leave it out.", "The hull is built from a list of measured and predicted phases of these elements, in the same method. Most of those were relaxed by a learned potential and then loosely by DFT, which in a few left the potential's cell as it was.", "In our tests the cohesive energies of 22 transition metals missed by 0.4 eV per atom on average, and a compound carries its elements' errors in proportion.", "The states at the Fermi level are averaged over about 0.1 eV.", "A label such as Zr1 counts that element's sites, in the structure's order.", "The formation energy is relative to hcp Hf, ω-Zr (lower in r²SCAN than its usual form), ferromagnetic fcc Ni, fcc Pd (ferromagnetic in r²SCAN, unlike the real metal; the moments lower that metal by about 10 meV per Pd atom) and black As (not its usual form).", "Our list of phases has no other structure of this formula, so none was compared."], "structure": {"cell": {"a": 6.591, "b": 3.864, "c": 7.39, "beta": 91.17}, "sites": [["Hf", "1a", 0, 0, 0], ["Zr", "1a", 0.4879, 0, 0.8677], ["Zr", "1b", 0.9325, 0.5, 0.3865], ["Ni", "1a", 0.0836, 0, 0.6391], ["Ni", "1b", 0.8426, 0.5, 0.7511], ["Pd", "1a", 0.6057, 0, 0.2584], ["Pd", "1b", 0.304, 0.5, 0.1298], ["As", "1a", 0.2156, 0, 0.336], ["As", "1a", 0.7143, 0, 0.583], ["As", "1b", 0.2087, 0.5, 0.7846], ["As", "1b", 0.7158, 0.5, 0.0533]], "relaxed_in": "r²SCAN", "before_relaxation": {"source": "a calculated one from the Open Quantum Materials Database", "space_group": "Pm", "cell": {"a": 6.603, "b": 3.888, "c": 7.466, "beta": 91.05}, "sites": [["Hf", "1a", 0, 0, 0], ["Zr", "1a", 0.4873, 0, 0.8678], ["Zr", "1b", 0.931, 0.5, 0.3843], ["Ni", "1a", 0.0812, 0, 0.6376], ["Ni", "1b", 0.8373, 0.5, 0.7494], ["Pd", "1a", 0.6056, 0, 0.2569], ["Pd", "1b", 0.3047, 0.5, 0.1305], ["As", "1a", 0.2153, 0, 0.335], ["As", "1a", 0.709, 0, 0.5807], ["As", "1b", 0.2067, 0.5, 0.7851], ["As", "1b", 0.7155, 0.5, 0.0526]]}}, "values": {"formation_energy_eV_per_atom": -0.879, "energy_above_hull_meV_per_atom": 13, "cohesive_energy_eV_per_atom": 5.13, "band_gap_eV": 0.0, "states_at_fermi_level_per_eV_per_atom": 0.13, "unenhanced_sommerfeld_coefficient_mJ_per_K2_per_mol_of_atoms": 0.3, "density_g_per_cm3": 8.74, "volume_Å3_per_atom": 17.11, "magnetic_order": "none", "formation_energy_with_spin_orbit_eV_per_atom": -0.877, "band_gap_with_spin_orbit_eV": 0.0, "states_at_fermi_level_with_spin_orbit_per_eV_per_atom": 0.13, "dimensions_of_bonding": 3, "is_polar": true, "nearest_neighbours_Å": {"Ni–As": 2.35, "Pd–As": 2.49, "Zr–As": 2.6, "Hf–As": 2.72}, "neighbours": {"Hf": "5 As (2 at 2.72, 1 at 2.84 and 2 at 2.87 Å), 3 Ni (1 at 2.73 and 2 at 2.85 Å), 3 Pd (2 at 2.93 and 1 at 3.26 Å) and 4 Zr (1 at 3.38, 2 at 3.48 and 1 at 3.49 Å) [1 more As at 3.58 Å]", "Zr1": "5 As (1 at 2.60, 2 at 2.73 and 2 at 2.79 Å), 3 Pd (1 at 2.97 and 2 at 3.01 Å), 3 Ni (1 at 3.13 and 2 at 3.17 Å) and 2 Hf at 3.38 and 3.49 Å", "Zr2": "5 As (2 at 2.72, 1 at 2.82 and 2 at 2.83 Å), 3 Ni (1 at 2.77 and 2 at 2.85 Å), 3 Pd (2 at 3.03 and 1 at 3.13 Å) and 2 Hf at 3.48 Å [1 more As at 3.43 Å]", "Ni1": "4 As (2 at 2.35, 1 at 2.42 and 1 at 2.46 Å), 2 Ni at 2.64 Å, 1 Hf at 2.73 Å and 3 Zr (2 at 2.85 and 1 at 3.13 Å) [NiAs₄ tetrahedron, angles 103 to 114°]", "Ni2": "4 As (1 at 2.40, 1 at 2.42 and 2 at 2.44 Å), 2 Ni at 2.64 Å, 3 Zr (1 at 2.77 and 2 at 3.17 Å) and 2 Hf at 2.85 Å [NiAs₄ tetrahedron, angles 105 to 113°]", "Pd1": "4 As (1 at 2.49, 2 at 2.57 and 1 at 2.65 Å), 2 Pd at 2.92 Å, 3 Zr (1 at 2.97 and 2 at 3.03 Å) and 1 Hf at 3.26 Å [PdAs₄ tetrahedron, angles 93 to 119°]", "Pd2": "4 As (2 at 2.54, 1 at 2.61 and 1 at 2.78 Å), 2 Pd at 2.92 Å, 2 Hf at 2.93 Å and 3 Zr (2 at 3.01 and 1 at 3.13 Å)", "As1": "1 Ni at 2.42 Å, 3 Pd (2 at 2.54 and 1 at 2.65 Å), 2 Zr at 2.72 Å and 1 Hf at 2.84 Å", "As2": "3 Ni (2 at 2.44 and 1 at 2.46 Å), 1 Pd at 2.49 Å and 3 Zr (1 at 2.60 and 2 at 2.83 Å)", "As3": "3 Ni (2 at 2.35 and 1 at 2.42 Å), 1 Pd at 2.61 Å, 2 Zr at 2.73 Å and 2 Hf at 2.87 Å", "As4": "1 Ni at 2.40 Å, 3 Pd (2 at 2.57 and 1 at 2.78 Å), 2 Hf at 2.72 Å and 3 Zr (2 at 2.79 and 1 at 2.82 Å)"}, "shortest_distances_of_other_pairs_Å": {"Hf–Hf": 3.86, "Zr–Zr": 3.86}, "lowest_mixture_of_other_formulas": [{"formula": "Zr2Ni3As3", "space_group": "Pnma", "share_of_atoms": 0.485, "formation_energy_eV_per_atom": -0.861, "structure_is_from": "OQMD"}, {"formula": "Hf3Pd4As4", "space_group": "Pm", "share_of_atoms": 0.302, "formation_energy_eV_per_atom": -0.847, "structure_is_from": "OQMD"}, {"formula": "Zr3Pd4As4", "space_group": "Pm", "share_of_atoms": 0.127, "formation_energy_eV_per_atom": -0.934, "structure_is_from": "OQMD"}, {"formula": "ZrAs", "space_group": "P6_3/mmc", "share_of_atoms": 0.052, "formation_energy_eV_per_atom": -1.332, "structure_is_from": "the Materials Project"}, {"formula": "HfPd3", "space_group": "P6_3/mmc", "share_of_atoms": 0.035, "formation_energy_eV_per_atom": -0.881, "structure_is_from": "the Materials Project"}], "energy_above_that_mixture_meV_per_atom": 13}, "notes_on_the_results": {"notes": ["Through its 5 As, Hf shares edges with 2 Hf, 4 Zr, 3 Ni and 3 Pd, and corners with 4 Zr, 3 Ni and 5 Pd. Through its 5 As, Zr1 shares edges with 2 Hf, 2 Zr, 3 Ni and 3 Pd, and corners with 4 Hf, 4 Zr (Zr–As–Zr 133 to 136°), 5 Ni and 3 Pd. Through its 5 As, Zr2 shares edges with 2 Hf, 2 Zr, 3 Ni and 3 Pd, and corners with 4 Zr (Zr–As–Zr 133 to 136°), 3 Ni and 5 Pd. Through its 4 As, Ni1 shares edges with 1 Hf, 3 Zr and 2 Ni, and corners with 3 Hf, 3 Zr, 2 Ni (Ni–As–Ni 110°) and 6 Pd. Through its 4 As, Ni2 shares edges with 2 Hf, 3 Zr and 2 Ni, and corners with 5 Zr, 2 Ni (Ni–As–Ni 105°) and 6 Pd. Through its 4 As, Pd1 shares edges with 1 Hf, 3 Zr and 2 Pd, and corners with 3 Hf, 5 Zr, 6 Ni and 2 Pd (Pd–As–Pd 97°). Through its 4 As, Pd2 shares edges with 2 Hf, 3 Zr and 2 Pd, and corners with 2 Hf, 3 Zr, 6 Ni and 2 Pd (Pd–As–Pd 99°).", "No lower state came from starting with parallel spins.", "It has no gap, as the valence and conduction bands overlap, by at least 0.32 eV.", "With spin–orbit coupling it has no gap, as the valence and conduction bands overlap by at least 0.29 eV. Without it there is none, as they overlap by at least 0.32 eV. The two overlaps come from different k-points, so a change in them needn't all be the coupling's."]}, "run_times": {"relaxation_and_ground_state": ["The learned potential PET-OMat, first guess at the structure, which DFT may not use (11 atoms): 9 s on 4 vCPUs (Intel Xeon).", "r²SCAN single point, 2 runs (11 atoms): 18 s (168 k-points, light settings) and 29 s (54 k-points, spin-polarised) on 4 vCPUs (AMD EPYC).", "r²SCAN single point, 3 runs (11 atoms): from 12 s (168 k-points, spin-polarised, light settings) to 27 s (480 k-points) on 16 vCPUs (AMD EPYC), summing to 55 s.", "r²SCAN relaxation (11 atoms, 210 k-points, 5 steps): 28 s on 16 vCPUs (AMD EPYC).", "r²SCAN single point with band energies, 3 runs (11 atoms, 240 k-points): from 15 s (bands at 30 k-points) to 61 s (bands at 1,081 k-points) on 16 vCPUs (AMD EPYC), summing to 2.1 min.", "r²SCAN single point with band energies (11 atoms, 240 k-points, bands at 10 k-points): 36 s on 4 vCPUs (AMD EPYC).", "r²SCAN single point with density of states (11 atoms, 96 k-points, 768-point k-mesh for the density of states): 22 s on 16 vCPUs (AMD EPYC).", "r²SCAN+SOC single point with density of states (11 atoms, 96 k-points, 768-point k-mesh for the density of states): 74 s on 16 vCPUs (AMD EPYC).", "r²SCAN+SOC single point with band energies (11 atoms, 96 k-points, bands at 14 k-points): 32 s on 16 vCPUs (AMD EPYC).", "Together these used 95 vCPU-minutes."]}}